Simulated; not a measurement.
{"formula": "BaSr2Ga", "space_group": "P4/mmm", "property": "orbital make-up of the electronic states", "method": {"name": "r²SCAN, with Löwdin's projections of the states", "program": "our DFT code", "known_error": "In our tests on 61 crystals, our DFT code and VASP agreed within 0.05 eV on a centre and 1 point on a share nine times in ten, but another choice of orbitals often changes a share by 10 to 60% of itself, and typically moves a centre by 0.1 eV, or by 0.3 for an early metal's d and 0.7 for a metal's p."}, "notes": ["Our DFT code projects the states on free atoms' orbitals, made orthogonal by Löwdin's method, and our own script averages over energy, so counts and shares are approximate.", "A shell's centre is the mean energy of the middle 80% of its filled states, over all its element's atoms, and its marks are the means around their 10% and 90% points. Its count includes its share of the bonds, so a formally empty shell has one too.", "Energies are from the Fermi level, and states are counted down to −17 eV. A shell may have gaps between its marks, so its centre is a mean and needn't be a level. Weight in a distant band can pull a mark far out, and the centre too.", "Densities of states are of both spins, and are converged to about 5%, except beside narrow peaks and in dips. Those at the Fermi level are averaged over about 0.1 eV, so beside a steep edge they take in its tail.", "The rest of the states lies in shells that aren't named, such as most elements' outer s, or in no orbital, as between the atoms. Most metals' empty p shells aren't projected on, so their neighbours' counts and shares take in part of that weight.", "The empty d shells of Ba and Sr are projected on for the shares, and not for the counts.", "The d shells of Ba and Sr are wide enough to take in part of the neighbours' states, so their weight at the Fermi level can be too high.", "These states are calculated without spin–orbit coupling, which would split Ba 5p."], "caution": "The crystal's structure or ground state is in some doubt; see the notes after the results.", "structure": {"cell": {"a": 3.99, "c": 10.98}, "sites": [["Ba", "1a", 0, 0, 0], ["Sr", "2h", 0.5, 0.5, 0.3315], ["Ga", "1b", 0, 0, 0.5]], "relaxed_in": "r²SCAN", "starting_structure": "a calculated one from the Alexandria database"}, "values": {"filled_shells": {"Ba 5p": {"electrons_per_atom": 6.0, "centre_eV": -14.62, "lower_mark_eV": -14.9, "upper_mark_eV": -14.4}, "Ga 4s": {"electrons_per_atom": 1.7, "centre_eV": -5.66, "lower_mark_eV": -6.4, "upper_mark_eV": -3.2}, "Ga 4p": {"electrons_per_atom": 3.0, "centre_eV": -1.05, "lower_mark_eV": -2.3, "upper_mark_eV": -0.2}}, "states_at_the_fermi_level_per_eV_per_atom": 0.59, "mean_states_per_eV_per_atom_in_ranges_from_the_fermi_level": {"−1.5 to 0 eV": 0.88, "−0.3 to 0 eV": 0.86, "0 to 0.3 eV": 0.64, "0 to 1.5 eV": 1.01}, "shares_at_the_fermi_level_percent": {"Sr 4d": 30, "Ba 5d": 29, "Ga 4p": 26, "Ga 4s": 1, "the rest": 14}, "states_at_the_fermi_level_per_eV_per_atom_of_its_element": {"Ba 5d": 0.7, "Sr 4d": 0.36, "Ga 4s": 0.026, "Ga 4p": 0.6}}, "ground_state": {"method": "r²SCAN", "program": "our DFT code", "energy_above_hull_meV_per_atom": 56, "magnetic_order": "antiferromagnetic"}, "notes_on_the_results": {"notes": ["Within 1.5 eV of the Fermi level the density of states, per eV and atom and averaged over about 0.1 eV, is highest (1.32) at +0.85 eV. Within 1.5 eV of the Fermi level it is lowest (0.59) at the Fermi level.", "The remaining notes are on the crystal's structure and ground state.", "DFT often gives a metal weak moments that the real one lacks, so this one's may not be real."]}, "run_times": {"this_property": ["Our DFT code, r²SCAN single point with density of states, 2 runs (8 atoms, 243 k-points, 867-point k-mesh for the density of states, spin-polarised): 81 s to 1.7 min each on 16 vCPUs (Intel Xeon).", "Of these, the runs added for the analysis of the shells (methods run: r²SCAN) used 22 vCPU-minutes.", "Of these, the runs added for the analysis of the Fermi level (methods run: r²SCAN) used 27 vCPU-minutes.", "A calculation may also rest on runs that weren't added for it."]}}